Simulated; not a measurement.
{"formula": "Na3InCr2Se6", "space_group": "C2/m", "property": "magnetocrystalline anisotropy and orbital moments", "method": {"name": "r²SCAN with spin–orbit coupling, in the projected form, by second variation", "program": "dft", "known_error": "On insulators with first-row d³ or high-spin d⁵ ions in our tests, it missed the measured anisotropy by up to 0.35 meV per magnetic atom. On eight of those in the DFT code, second variation missed by up to 0.13 meV, which was half of that crystal's measured value, and gave the wrong sign for one with a tiny anisotropy. r²SCAN has no unique form for spins that can tilt. On 60 random magnets with small cells, in the DFT code but with older PAW data and coarser k-meshes, the spin–orbit part in its multicollinear form, which we trust less, differed from the projected form's by a median of 21%, and had the other sign for 6. In the projected form, second variation came within 10% of self-consistent runs for 56 of the 58 of those that had both."}, "notes": ["These values belong to the calculated collinear order, which may well not be the real one, and another order would have others.", "The anisotropy is for 0 K, and includes the dipolar energy. We haven't tested the orbital moments against measurements.", "An element's sites are numbered as they come in the structure.", "The remaining notes are on the crystal's structure and ground state.", "r²SCAN can choose the wrong magnetic order, or give one to a crystal that really has none."], "caution": "Some of these results are doubtful; see the notes after them.", "structure": {"cell": {"a": 6.655, "b": 11.53, "c": 7.195, "beta": 108.09}, "sites": [["Na", "2a", 0, 0, 0], ["Na", "4g", 0, 0.3378, 0], ["In", "2d", 0, 0.5, 0.5], ["Cr", "4h", 0, 0.1671, 0.5], ["Se", "4i", 0.2178, 0, 0.7087], ["Se", "8j", 0.2458, 0.324, 0.7084]], "relaxed_in": "r²SCAN", "starting_structure": "a calculated one from the Alexandria database"}, "values": {"anisotropy_constant_MJ_per_m3": 0.0056, "anisotropy_energy_meV_per_magnetic_atom": 0.0046, "easy_axis": "[1 0 −0.04]", "hard_axis": "[0.38 0 1]", "direction_is_clear_of_the_known_error": false, "spin_magnetisation_T": 0.27, "orbital_moments_μB": {"spins along [1 0 −0.04]": {"Cr": -0.002, "Se1": 0.004, "Se2": 0.003}, "spins along b": {"Cr": -0.002, "Se1": 0.002, "Se2": 0.004}}}, "ground_state": {"method": "r²SCAN", "program": "dft", "energy_above_hull_meV_per_atom": 13, "magnetic_order": "ferromagnetic", "kind_of_order_is_decided_in_this_method": false}, "notes_on_the_results": {"notes": ["Spin–orbit coupling is added to the collinear state by second variation. In r²SCAN the spin moments within atomic spheres are In 0.03, Cr 2.96, Se1 −0.07, Se2 −0.07 μB. Without spin–orbit coupling, and on a rough k-mesh, the gap is about 1.5 eV.", "The easiest direction comes out as [1 0 −0.04]. Spins along b cost 0.0046 meV per magnetic atom more, and along [0.38 0 1], the hardest, 0.0443. The barrier between the first two is K = 0.0056 MJ/m³, to within about 0.0002 from the k-points and their smearing. K is less than semilocal functionals usually miss by in an insulator, so which direction is easier isn't settled.", "In meV per magnetic atom, the energy along b less that along [1 0 −0.04] is made of +0.0043 from spin–orbit coupling in second variation and +0.0002 from the dipolar fields between the atoms (without a sample's shape). Half the change in each element's spin–orbit energy is Na +0.0000, In +0.0000, Cr +0.0013, Se +0.0031. That splits what two elements cause together equally between them, and would add up to the first part if second order were exact.", "Orbital moments are means over a site's atoms, projected on orthogonalised (Löwdin) atomic orbitals, in second variation, and positive where parallel to the atom's spin.", "The anisotropy field 2|K|/M would be 0.052 T and the hardness 0.31, but no field, magnetic hardness or energy product is given as a value, since K's sign isn't settled.", "The dipolar part is summed over the spin density of the run without spin–orbit coupling. It leaves out each atom's field on itself, taking an atom to be all the points that lie nearest to it.", "In its projected form, r²SCAN sees the spin density only along the direction that is being tested, so a tilt of the spins away from that direction has no exchange field.", "The finest k-mesh has 288 points, with a smearing of 0.05 eV. The directions are compared by their free energies at that smearing. The PAW data and the cutoff, of 528 eV, are the defaults of the DFT code.", "The remaining notes are on the crystal's structure and ground state.", "The magnetic order is undecided, since the lowest states are too close to rank with confidence.", "The gap depends on the order: in r²SCAN and on the same k-points, another state, with opposed spins and no net moment, has a gap that is 0.16 eV wider.", "Without a U, the gap in r²SCAN of a compound with moments on an open d shell can be several times too narrow."]}, "run_times": {"this_property": ["r²SCAN single point (12 atoms, 36 k-points, spin-polarised): 23 s on 4 vCPUs (Intel Xeon).", "NumPy and SciPy, dipolar sum over the spin density: 13 s on 4 vCPUs (Intel Xeon).", "r²SCAN single point with force-theorem magnetic anisotropy, continued from the converged state, 2 runs (12 atoms, 36 k-points, spin-polarised): 65 s and 3.2 min (288-point k-mesh for the non-self-consistent bands) on 4 vCPUs (Intel Xeon).", "Together these used 20 vCPU-minutes."]}}